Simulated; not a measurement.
{"formula": "NdPt4In", "space_group": "F-43m", "property": "orbital make-up of the electronic states", "method": {"name": "r²SCAN, with Löwdin's projections of the states", "program": "our DFT code", "known_error": "In our tests on 61 crystals, our DFT code and VASP agreed within 0.05 eV on a centre and 1 point on a share nine times in ten, but another choice of orbitals often changes a share by 10 to 60% of itself, and typically moves a centre by 0.1 eV, or by 0.3 for an early metal's d and 0.7 for a metal's p."}, "notes": ["Our DFT code projects the states on free atoms' orbitals, made orthogonal by Löwdin's method, and our own script averages over energy, so counts and shares are approximate.", "A shell's centre is the mean energy of the middle 80% of its filled states, over all its element's atoms, and its marks are the means around their 10% and 90% points. Its count includes its share of the bonds, so a formally empty shell has one too.", "Energies are from the Fermi level, and states are counted down to −12 eV, or −17 for Nd 5d, In 5s and In 5p. A shell may have gaps between its marks, so its centre is a mean and needn't be a level. Weight in a distant band can pull a mark far out, and the centre too.", "Densities of states are of both spins, and are converged to about 5%, except beside narrow peaks and in dips. Those at the Fermi level are averaged over about 0.1 eV, so beside a steep edge they take in its tail.", "The rest of the states lies in shells that aren't named, such as most elements' outer s, or in no orbital, as between the atoms. Most metals' empty p shells aren't projected on, so their neighbours' counts and shares take in part of that weight.", "The d shell of Nd is wide enough to take in part of the neighbours' states, so its weight in the filled states and at the Fermi level can be too high.", "These states are calculated without spin–orbit coupling, which would split In 5p and Pt 5d.", "The remaining notes are on the crystal's structure and ground state.", "Nd is calculated as trivalent, with its 4f electrons held in the core, so their moment and levels are left out. Its PAW file is pslibrary's, regenerated with an added f projector that was set by agreement with VASP.", "The ground state's values with spin–orbit coupling are our DFT code's without it, plus the changes that VASP finds in r²SCAN, since our DFT code can't add it with our PAW files that hold 4f electrons in the core."], "structure": {"cell": {"a": 7.654}, "sites": [["Nd", "4a", 0, 0, 0], ["Pt", "16e", 0.6244, 0.6244, 0.6244], ["In", "4c", 0.25, 0.25, 0.25]], "relaxed_in": "r²SCAN", "starting_structure": "a calculated one from the Materials Project"}, "values": {"filled_shells": {"Nd 5d": {"electrons_per_atom": 2.3, "centre_eV": -3.56, "lower_mark_eV": -6.5, "upper_mark_eV": -1.1}, "Pt 5d": {"electrons_per_atom": 9.0, "centre_eV": -3.46, "lower_mark_eV": -5.7, "upper_mark_eV": -1.3}, "In 5s": {"electrons_per_atom": 1.3, "centre_eV": -5.52, "lower_mark_eV": -8.0, "upper_mark_eV": -1.0}, "In 5p": {"electrons_per_atom": 1.8, "centre_eV": -4.13, "lower_mark_eV": -6.6, "upper_mark_eV": -1.0}}, "states_at_the_fermi_level_per_eV_per_atom": 0.54, "mean_states_per_eV_per_atom_in_ranges_from_the_fermi_level": {"−1.5 to 0 eV": 0.65, "−0.3 to 0 eV": 0.42, "0 to 0.3 eV": 0.47, "0 to 1.5 eV": 0.45}, "shares_at_the_fermi_level_percent": {"Pt 5d": 53, "In 5p": 18, "Nd 5d": 10, "In 5s": 1, "the rest": 17}, "states_at_the_fermi_level_per_eV_per_atom_of_its_element": {"Nd 5d": 0.34, "Pt 5d": 0.43, "In 5s": 0.045, "In 5p": 0.6}}, "ground_state": {"method": "r²SCAN", "program": "our DFT code", "energy_above_hull_meV_per_atom": 0, "magnetic_order_without_4f_moments": "none"}, "notes_on_the_results": {"notes": ["Within 1.5 eV of the Fermi level the density of states, per eV and atom and averaged over about 0.1 eV, is highest (1.37) at the lower end of that range. Within 1.5 eV of the Fermi level it is lowest (0.26) at the upper end of that range."]}, "run_times": {"this_property": ["Our DFT code, r²SCAN single point with density of states (6 atoms, 8×8×8 k-mesh, 15×15×15 k-mesh for the density of states): 33 s on 4 vCPUs (AMD EPYC)."]}}